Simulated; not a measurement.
{"formula": "BaSrMnSe3", "space_group": "Cmcm", "property": "magnetic ground state among collinear orders", "method": {"name": "r²SCAN+rVV10", "program": "dft", "known_error": "On insulators without a U in our tests, it told rightly whether a magnet has a net moment or is an antiferromagnet in 124 of 135, missed measured ordered moments by 0.4 μB on average, and gave an order to 9 of 22 that really have none. Its competing phases and elements may have used any of our builds. Put on one zero, their energies agreed within 0.13 meV per atom in nine of ten, but about one magnetic run in fifty ended in another state."}, "notes": ["The moments are spins alone, and a site's is that within a sphere whose radius is about 0.4 of its atom's shortest bond.", "A label such as Se2 counts that element's sites, in the structure's order.", "Without a U, the gap in r²SCAN+rVV10 of a compound with moments on an open d shell can be several times too narrow."], "caution": "Some of these results are doubtful; see the notes after them.", "structure": {"cell": {"a": 4.349, "b": 14.098, "c": 11.598}, "sites": [["Ba", "4c", 0, 0.2516, 0.25], ["Sr", "4a", 0, 0, 0], ["Mn", "4c", 0, 0.5329, 0.25], ["Se", "4c", 0, 0.931, 0.25], ["Se", "8f", 0, 0.3592, 0.5796]], "relaxed_in": "r²SCAN+rVV10", "starting_structure": "a calculated one from the Open Quantum Materials Database"}, "values": {"magnetic_order": "antiferromagnetic", "kind_of_order_is_decided_in_this_method": true, "net_moment_μB_per_formula_unit": 0.0, "site_moments_μB": {"Mn": [4.17, -4.17], "Se2": [0.03, -0.03]}, "list_of_orders": [{"order": "the ground state's order (spins opposed in all of the Mn–Mn pairs at 4.36 Å, none at 5.87 Å and half at 7.39 Å)", "energy_meV_per_magnetic_atom": -43}, {"order": "spins opposed in all of the Mn–Mn pairs at 4.36 Å, half at 5.87 Å and half at 7.39 Å", "energy_meV_per_magnetic_atom": -41}, {"order": "spins opposed in all of the Mn–Mn pairs at 4.36 Å, all at 5.87 Å and half at 7.39 Å", "energy_meV_per_magnetic_atom": -39}, {"order": "spins opposed in none of the Mn–Mn pairs at 4.36 Å, all at 5.87 Å and all at 7.39 Å", "energy_meV_per_magnetic_atom": -15.6}, {"order": "parallel spins", "energy_meV_per_magnetic_atom": 0}]}, "ground_state": {"method": "r²SCAN+rVV10", "program": "dft", "energy_above_hull_meV_per_atom": 41}, "notes_on_the_results": {"notes": ["By their coarse meshes of k-points, the list's energies can be several meV off.", "In a separate calculation of its elastic constants at 0 K, a strain lowered the structure's energy, so it came out mechanically unstable. These values are for it undistorted.", "Another structure of this formula, one from OQMD in space group Pnma, lies 29 meV per atom below the crystal.", "Spins are opposed in all of the Mn–Mn pairs at 4.35 Å and in none at 5.87 Å. The spins form alternating (110) layers, 4.2 Å apart.", "This is the lowest state found from nine collinear starts. The list's distances and energies, per Mn, are from rougher runs with fewer k-points, on the structure relaxed from parallel spins. With the two compared states relaxed and with the full k-points, this state lies 45 meV per Mn below parallel spins. The list leaves out further states, from −15.5 up."]}}